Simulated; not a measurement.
{"formula": "HfZrNi4In2", "space_group": "P-6m2", "property": "electric field gradients and quadrupole couplings", "method": {"name": "r²SCAN", "program": "our DFT code", "known_error": "In our tests on 74 crystals, 83 quadrupole couplings of various elements lay typically 10% from the measured ones, and within 25% four times in five, though small ones can be far off."}, "notes": ["The gradients are for atoms at rest. Vzz is the tensor's principal value of largest size. A coupling is the size of eQVzz/h, for the isotope's tabulated quadrupole moment Q (Stone, IAEA, INDC(NDS)-0833, 2021). A site's number counts its element's sites in the structure's order.", "Spin–orbit coupling is left out, which can move the gradients at and beside Hf and In. In our tests it moved some heavy elements' by next to nothing, and Bi's in Bi₂Se₃ by over half."], "caution": "Some of these results are doubtful; see the notes after them.", "values": {"sites": {"Hf": {"Vzz_1e21_V_per_m2": -13.6, "asymmetry": 0.0, "isotope": "177Hf", "quadrupole_coupling_size_MHz": 1108, "highest_NQR_line_MHz": 237}, "Zr": {"Vzz_1e21_V_per_m2": -5.17, "asymmetry": 0.0, "isotope": "91Zr", "quadrupole_coupling_size_MHz": 22.0, "highest_NQR_line_MHz": 6.6}, "Ni1": {"Vzz_1e21_V_per_m2": -3.09, "asymmetry": 0.0, "isotope": "61Ni", "quadrupole_coupling_size_MHz": 12.1, "highest_NQR_line_MHz": 6.06}, "Ni2": {"Vzz_1e21_V_per_m2": -3.64, "asymmetry": 0.0, "isotope": "61Ni", "quadrupole_coupling_size_MHz": 14.3, "highest_NQR_line_MHz": 7.13}, "In": {"Vzz_1e21_V_per_m2": 20.3, "asymmetry": 0.0, "Vzz_axis": "along c", "isotope": "115In", "quadrupole_coupling_size_MHz": 379, "highest_NQR_line_MHz": 63.2}}}, "structure": {"cell": {"a": 4.274, "c": 7.975}, "sites": [["Hf", "1a", 0, 0, 0], ["Zr", "1d", "1/3", "2/3", 0.5], ["Ni", "2g", 0, 0, 0.34], ["Ni", "2h", "1/3", "2/3", 0.157], ["In", "2i", "2/3", "1/3", 0.2489]], "relaxed_in": "r²SCAN", "starting_structure": "a calculated one from the Open Quantum Materials Database"}, "ground_state": {"method": "r²SCAN", "program": "our DFT code", "energy_above_hull_meV_per_atom": 40, "magnetic_order": "none"}, "notes_on_the_results": {"notes": ["By Löwdin's projections, In's p orbital along the axis of Vzz holds 0.78 electrons, and the two across it 0.96 each on average. These counts move charge from anions to cations, so they compare only between sites with like neighbours, and to about 0.03 electron. In our tests an imbalance of under 0.2 electron followed the gradient poorly.", "The gradient at Ni1 and Ni2 is less sure than the known error says. In our repeats of gradients over 0.3 × 10²¹ V/m² that passed our other checks, our DFT code's and VASP's sizes differed by over a quarter at 17 of 48 sites of Ni and 12 of 44 of Ir, against 4% of all others.", "At Hf, Zr, Ni1 and Ni2, a coarser mesh of k-points may change the gradient by up to a quarter, or by 0.04 × 10²¹ V/m² where it is small."]}, "run_times": {"this_property": ["Our DFT code, r²SCAN single point with electric field gradients (8 atoms, 3,971 k-points): 35 s on 16 vCPUs (AMD EPYC).", "Our DFT code, r²SCAN single point with electric field gradients (8 atoms, 1,800 k-points): 51 s on 4 vCPUs (AMD EPYC).", "Our DFT code, r²SCAN single point (8 atoms, 1,008 k-points): 48 s on 4 vCPUs (AMD EPYC).", "Together these used 16 vCPU-minutes."]}}